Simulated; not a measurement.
{"formula": "Ba2SrGa2O6", "space_group": "I4/mmm", "property": "orbital make-up of the electronic states", "method": {"name": "r²SCAN, with Löwdin's projections of the states", "program": "our DFT code", "known_error": "In our tests on 61 crystals, our DFT code and VASP agreed within 0.05 eV on a centre and 1 point on a share nine times in ten, but another choice of orbitals often changes a share by 10 to 60% of itself, and typically moves a centre by 0.1 eV, or by 0.3 for an early metal's d and 0.7 for a metal's p."}, "notes": ["Our DFT code projects the states on free atoms' orbitals, made orthogonal by Löwdin's method, and our own script averages over energy, so counts and shares are approximate.", "A shell's centre is the mean energy of the middle 80% of its filled states, over all its element's atoms, and its marks are the means around their 10% and 90% points. Its count includes its share of the bonds, so a formally empty shell has one too.", "What a shell has below the lowest energy that is counted, as in the 2s bands of N, O and F, is left out, so its count can be short.", "Energies are from the valence-band top, and states are counted down to −12 eV, or −17 for Ba 5p and Ga 4s. A shell may have gaps between its marks, so its centre is a mean and needn't be a level. Weight in a distant band can pull a mark far out, and the centre too.", "The shares of the highest filled and the lowest empty state are means over any states that are degenerate with them. Those within 0.3 eV can differ, since a flatter band nearby can outweigh that state.", "The rest of the states lies in shells that aren't named, such as most elements' outer s, or in no orbital, as between the atoms. Most metals' empty p shells aren't projected on, so their neighbours' counts and shares take in part of that weight.", "The empty d shells of Ba and Sr are projected on for the shares, and not for the counts.", "The d shells of Ba and Sr are wide enough to take in part of the neighbours' states, so their weight in the filled states can be too high.", "These states are calculated without spin–orbit coupling, which would split Ba 5p.", "The remaining notes are on the crystal's structure and ground state.", "The gap in r²SCAN is typically 20 to 30% too narrow, by our tests."], "values": {"filled_shells": {"Ba 5p": {"electrons_per_atom": 5.9, "centre_eV": -10.92, "lower_mark_eV": -11.3, "upper_mark_eV": -9.7}, "Ga 4s": {"electrons_per_atom": 0.6, "centre_eV": -5.94, "lower_mark_eV": -7.3, "upper_mark_eV": -4.2}, "Ga 4p": {"electrons_per_atom": 0.8, "centre_eV": -3.49, "lower_mark_eV": -6.7, "upper_mark_eV": -2.0}, "O 2p": {"electrons_per_atom": 5.2, "centre_eV": -1.95, "lower_mark_eV": -4.5, "upper_mark_eV": -0.8}}, "shares_within_0.3_eV_of_the_valence_band_top_percent": {"O 2p": 96, "Sr 4d": 2, "Ba 5d": 1, "the rest": 1}, "shares_within_0.3_eV_of_the_conduction_band_bottom_percent": {"Ga 4s": 31, "O 2p": 19, "Ga 4p": 12, "Sr 4d": 8, "Ba 5d": 1, "the rest": 29}, "shares_of_the_highest_filled_state_percent": {"O 2p": 99, "Ba 5d": 1, "the rest": 1}, "shares_of_the_lowest_empty_state_percent": {"Ga 4s": 31, "O 2p": 14, "Ga 4p": 11, "Sr 4d": 7, "the rest": 37}}, "structure": {"cell": {"a": 3.93, "c": 20.93}, "sites": [["Ba", "4e", 0, 0, 0.1798], ["Sr", "2a", 0, 0, 0], ["Ga", "4e", 0, 0, 0.401], ["O", "4e", 0, 0, 0.3111], ["O", "8g", 0, 0.5, 0.0804]], "relaxed_in": "r²SCAN", "starting_structure": "a calculated one from the Open Quantum Materials Database"}, "ground_state": {"method": "r²SCAN", "program": "our DFT code", "energy_above_hull_meV_per_atom": 47, "magnetic_order": "none"}, "notes_on_the_results": {"notes": ["The highest energy at which Ba 5p holds most of the states is −10.62 eV, and the next band begins 3.10 eV above that."]}, "run_times": {"this_property": ["Our DFT code, r²SCAN single point with density of states, 2 runs (11 atoms, 7×7×7 k-mesh, 14×14×14 k-mesh for the density of states): 15 to 19 s each on 16 vCPUs (AMD EPYC).", "Of these, the runs added for the analysis of the shells (methods run: r²SCAN) used 5.1 vCPU-minutes.", "Of these, the runs added for the analysis of the band edges (methods run: r²SCAN) used 4.0 vCPU-minutes.", "A calculation may also rest on runs that weren't added for it."]}}